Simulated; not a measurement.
{"formula": "AlTi4Te8", "space_group": "F-43m", "property": "relaxed structure and formation energy", "method": {"name": "r²SCAN+rVV10", "program": "dft", "known_error": "On compounds with a large volume per atom in our tests, it missed measured formation enthalpies by 0.06 eV per atom and volumes by 1.7% on average. Its competing phases and elements may have used any of our builds. Put on one zero, their energies agreed within 0.13 meV per atom in nine of ten, but about one magnetic run in fifty ended in another state."}, "notes": ["A learned potential took the relaxation's first steps, and DFT finished it. No distortion of lower symmetry was looked for, except any that an order of spins or orbitals brings, so the crystal may be unstable against one.", "The values with spin–orbit coupling rest on a further run, with no atom moved and the spins started along c. All the others leave it out.", "The hull is built from a list of measured and predicted phases of these elements, in the same method. Most of those were relaxed by a learned potential and then loosely by DFT, which in a few left the potential's cell as it was.", "In our tests the cohesive energies of 22 transition metals missed by 0.4 eV per atom on average, and a compound carries its elements' errors in proportion.", "A label such as Te1 counts that element's sites, in the structure's order.", "The formation energy is relative to fcc Al, ω-Ti (lower in r²SCAN+rVV10 than its usual form) and trigonal Te.", "Our list of phases has no other structure of this formula, so none was compared.", "Its gap is called direct or indirect in the zone of the magnetic cell, which is twice as large as the crystal's primitive cell and folds its bands.", "r²SCAN+rVV10 can choose the wrong magnetic order, or give one to a crystal that really has none."], "caution": "Some of these results are doubtful; see the notes after them.", "values": {"formation_energy_eV_per_atom": -0.792, "energy_above_hull_meV_per_atom": 7, "cohesive_energy_eV_per_atom": 4.13, "band_gap_eV": 0.12, "gap_is_direct": false, "least_direct_gap_eV": 0.23, "density_g_per_cm3": 5.76, "volume_Å3_per_atom": 27.46, "magnetic_order": "antiferromagnetic", "kind_of_order_is_decided_in_this_method": true, "net_moment_μB_per_formula_unit": 0.0, "formation_energy_with_spin_orbit_eV_per_atom": -0.784, "band_gap_with_spin_orbit_eV": 0.0, "dimensions_of_bonding": 3, "is_polar": false, "nearest_neighbours_Å": {"Al–Te": 2.63, "Ti–Te": 2.71}, "neighbours": {"Al": "4 Te at 2.63 Å [AlTe₄ tetrahedron]", "Ti": "6 Te (3 at 2.71 and 3 at 2.93 Å) and 3 Ti at 3.45 Å [TiTe₆ octahedron, angles 78 to 100°]", "Te1": "1 Al at 2.63 Å and 3 Ti at 2.93 Å", "Te2": "3 Ti at 2.71 Å"}, "lowest_mixture_of_other_formulas": [{"formula": "Ti5Te8", "space_group": "C2/m", "share_of_atoms": 0.75, "formation_energy_eV_per_atom": -0.867, "structure_is_from": "the Materials Project"}, {"formula": "Al2Te3", "space_group": "P2_1/c", "share_of_atoms": 0.192, "formation_energy_eV_per_atom": -0.526, "structure_is_from": "the Materials Project"}, {"formula": "TiTe2", "space_group": "P-3m1", "share_of_atoms": 0.058, "formation_energy_eV_per_atom": -0.83, "structure_is_from": "the Materials Project"}], "energy_above_that_mixture_meV_per_atom": 7}, "structure": {"cell": {"a": 11.261}, "sites": [["Al", "4a", 0, 0, 0], ["Ti", "16e", 0.3917, 0.3917, 0.3917], ["Te", "16e", 0.1346, 0.1346, 0.1346], ["Te", "16e", 0.6304, 0.6304, 0.6304]], "relaxed_in": "r²SCAN+rVV10", "before_relaxation": {"source": "a calculated one, made by putting other elements into a structure from the Materials Project or the Crystallography Open Database and relaxing it with the learned potential PET-OMat", "space_group": "F-43m", "cell": {"a": 11.33}, "sites": [["Al", "4a", 0, 0, 0], ["Ti", "16e", 0.3939, 0.3939, 0.3939], ["Te", "16e", 0.1355, 0.1355, 0.1355], ["Te", "16e", 0.6312, 0.6312, 0.6312]]}}, "notes_on_the_results": {"notes": ["Through its 4 Te, Al shares corners with 12 Ti. Through its 6 Te, Ti shares edges with 6 Ti, and corners with 3 Al.", "In its magnetic order, a distortion strains the crystal by up to 0.2% and shifts atoms by up to 0.09 Å, which is averaged out in the structure that is given. Before that averaging, 1/4 of Ti has 6 Te (3 at 2.70 and 3 at 2.91 Å) and 3/4 has 6 Te at 2.70 to 2.95 Å.", "With spin–orbit coupling any gap is at most 0.03 eV.", "Calculated moments can open a gap as narrow as this crystal's in one that is really a metal, as r²SCAN's do in TaSe₂, though a real gap may also be wider."]}, "run_times": {"relaxation_and_ground_state": ["The learned potential PET-MAD, first guess at the structure, which DFT may not use (13 atoms): 9 s on 4 vCPUs (AMD EPYC).", "r²SCAN+rVV10 single point, 4 runs (13 atoms): from 12 s (3×3×3 k-mesh, spin-polarised) to 20 s (128 k-points, spin-polarised, light settings) on 4 vCPUs (AMD EPYC), summing to 61 s.", "r²SCAN+rVV10 single point, 9 runs (spin-polarised): from 14 s (13 atoms, 7×7×7 k-mesh) to 57 s (26 atoms, 256 k-points) on 16 vCPUs (AMD EPYC), summing to 3.8 min.", "r²SCAN+rVV10 relaxation, 2 runs (spin-polarised): 18 s (13 atoms, 5×5×5 k-mesh, 5 steps) and 54 s (26 atoms, 32 k-points, 8 steps) on 16 vCPUs (AMD EPYC).", "r²SCAN+rVV10 single point, 2 runs (26 atoms, 64 k-points, spin-polarised, light settings): 49 s to 1.7 min each on 16 vCPUs (AMD EPYC).", "r²SCAN+rVV10 single point with band energies, 3 runs (26 atoms, spin-polarised): from 25 s (25 k-points, bands at 9 k-points) to 2.2 min (256 k-points, bands at 36 k-points) on 16 vCPUs (AMD EPYC), summing to 4.4 min.", "r²SCAN+rVV10+SOC single point with band energies (26 atoms, 25 k-points, bands at 9 k-points): 84 s on 16 vCPUs (AMD EPYC).", "Together these used 3.6 vCPU-hours."]}}